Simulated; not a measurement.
{"formula": "Li5AmO6", "space_group": "C2/m", "property": "Bader charges", "method": {"name": "r²SCAN, with Bader's analysis of the density", "program": "our DFT code", "known_error": "In our tests on over 100 crystals, our DFT code's and VASP's mean charges of an element differed by 0.01 e in the median, and by about 0.3 e at most, in perchlorates, where our DFT code's match a calculation with all the electrons."}, "notes": ["Sites are numbered by element in the order of the structure's list, and are given only where an element's atoms differ by 0.05 e or more.", "A Bader charge is not an oxidation state: in a salt it's usually smaller, and in an alloy it also counts how the atoms share the space.", "Our own script averages the atoms' charges, and gives any maximum of the density on a bond between two like atoms of a non-metal or metalloid to those atoms.", "The values leave out spin–orbit coupling.", "The remaining notes are on the crystal's structure and ground state.", "Nearly all the compounds of Am from which the hull is built are copies of like elements' compounds, so a missing competing phase is likelier than usual.", "A partly filled 5f shell has several states in r²SCAN, and a calculation can end in one that is up to 0.1 eV per atom above the lowest, with another gap and another ranking of the magnetic orders. In our tests against measurement, r²SCAN bound trivalent americium too weakly, by about 0.8 eV for each Am atom, and tetravalent by 0.4. So it can make americium divalent where it really isn't.", "r²SCAN puts the filled 5f levels of americium too high and the empty ones too low, so the real gap may be much wider than r²SCAN's, as it was by 1.5 to 2 eV in our tests of three dioxides.", "r²SCAN can choose the wrong magnetic order, or give one to a crystal that really has none."], "caution": "The crystal's structure or ground state is in some doubt; see the notes after the results.", "values": {"mean_charges_e": {"Li": 0.9, "Am": 2.53, "O": -1.17}, "charges_of_unlike_sites_e": {"O1": -1.06, "O2": -1.23}, "mean_basin_volumes_Å3": {"Li": 3.0, "Am": 12.5, "O": 14.2}}, "structure": {"cell": {"a": 5.114, "b": 9.109, "c": 5.075, "beta": 108.06}, "sites": [["Li", "2a", 0, 0, 0], ["Li", "4g", 0, 0.3111, 0], ["Li", "4h", 0, 0.1731, 0.5], ["Am", "2d", 0, 0.5, 0.5], ["O", "4i", 0.2635, 0, 0.7282], ["O", "8j", 0.2391, 0.3421, 0.7442]], "relaxed_in": "r²SCAN", "starting_structure": "a guess, made by putting other elements into another crystal's structure, with its cell estimated from like compounds, by learned potentials and a fit to DFT's volumes"}, "ground_state": {"method": "r²SCAN", "program": "our DFT code", "energy_above_hull_meV_per_atom": 9, "magnetic_order": "ferromagnetic", "kind_of_order_is_decided_in_this_method": false}, "notes_on_the_results": {"notes": ["The remaining notes are on the crystal's structure and ground state.", "The ground state's moments on americium are the spins alone, without the orbital moments that spin–orbit coupling brings. The real moments on americium, and their order, may be quite different, or they may vanish.", "The magnetic order is undecided, since the lowest states are too close to rank with confidence.", "The gap depends on the order: in r²SCAN and on the same k-points, another state, with opposed spins and no net moment, has a gap that is 0.20 eV wider.", "Spin–orbit coupling takes the ground state's largest spin moment from 2.28 to 0.21 μB."]}, "run_times": {"this_property": ["Our DFT code, r²SCAN single point with Bader charges (12 atoms, 320 k-points, spin-polarised): 23 s on 16 vCPUs (Intel Xeon)."]}}